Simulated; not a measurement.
{"formula": "Nd2H2I3Br", "space_group": "P3m1", "property": "effective masses", "method": {"name": "r²SCAN+rVV10 without spin–orbit coupling or phonons, as the bare bands' conductivity masses, averaged over each edge's carriers at 300 K", "program": "Our DFT code and BoltzTraP2 26.3.1", "known_error": "We have no test with 4f electrons in the core, and in our tests against HSE06 with spin–orbit coupling, r²SCAN's mean masses were 8% off for the electrons of 12 semiconductors and 13% off for the holes of nine, which were mostly too light."}, "notes": ["A carrier's mass is the harmonic mean over directions.", "The distance to the next band is the least at one k-point, among the states within 0.1 eV of the edge.", "Spin–orbit coupling on its heavy atoms can change the masses markedly.", "Real 4f levels, which are left out, can lie within the gap, and then take the place of a band edge.", "Coordinates of k are in the reciprocal axes of the conventional cell.", "The remaining notes are on the crystal's structure and ground state.", "Nd is calculated as trivalent, with its 4f electrons held in the core, so their moment and levels are left out. Its PAW file is pslibrary's, regenerated with an added f projector that was set by agreement with VASP.", "The gap in r²SCAN+rVV10 is usually too narrow, but the 4f levels that are left out, above all Pr's and Tb's, can really lie inside a wide gap, and make the real one narrower still.", "With spin–orbit coupling a gap in r²SCAN+rVV10 is usually too narrow, so it needn't be nearer the real one than the gap without.", "The ground state's values with spin–orbit coupling are our DFT code's without it, plus the changes that VASP finds in r²SCAN, since our DFT code can't add it with our PAW files that hold 4f electrons in the core."], "caution": "The crystal's structure or ground state is in some doubt; see the notes after the results.", "structure": {"cell": {"a": 4.081, "c": 15.154}, "sites": [["Nd", "1a", 0, 0, 0], ["Nd", "1a", 0, 0, 0.4843], ["H", "1b", "1/3", "2/3", 0.4864], ["H", "1c", "2/3", "1/3", 0.9999], ["I", "1b", "1/3", "2/3", 0.1432], ["I", "1b", "1/3", "2/3", 0.8565], ["I", "1c", "2/3", "1/3", 0.6282], ["Br", "1c", "2/3", "1/3", 0.359]], "relaxed_in": "r²SCAN+rVV10", "starting_structure": "a calculated one from the Open Quantum Materials Database"}, "values": {"electron_mass_mₑ": 1.1, "electron_masses_by_direction_mₑ": {"in the ab plane": 1.4, "along c": 0.71}, "electron_density_of_states_mass_mₑ": 4.5, "effective_density_of_conduction_states_at_300_K_per_cm3": 2.4e+20, "conduction_bottom_at": "near k = (0.12, 0.12, 0)", "distance_to_the_next_conduction_band_eV": 0.21, "hole_mass_mₑ": 1.5, "hole_masses_by_direction_mₑ": {"in the ab plane": 1.4, "along c": 1.8}, "hole_density_of_states_mass_mₑ": 2.4, "effective_density_of_valence_states_at_300_K_per_cm3": 9.2e+19, "valence_top_at": "near k = (0.03, 0.01, 0)", "distance_to_the_next_valence_band_eV": 0.17}, "ground_state": {"method": "r²SCAN+rVV10", "program": "our DFT code", "energy_above_hull_meV_per_atom": 3, "magnetic_order_without_4f_moments": "none"}, "notes_on_the_results": {"notes": ["The conduction band comes within 0.02 eV of its bottom at a point near k = (0.05, 0.16, 0.01) too.", "The remaining notes are on the crystal's structure and ground state.", "The ground state's band edges weren't searched for again with spin–orbit coupling, so its gap with that may be too wide."]}, "run_times": {"this_property": ["Our DFT code, r²SCAN+rVV10 single point with band energies, 2 runs (8 atoms, 72 k-points): 10 s (bands at 2 k-points) and 13 s (bands at 36 k-points) on 4 vCPUs (Intel Xeon).", "Our DFT code, r²SCAN+rVV10 single point with band energies, 4 runs (8 atoms, 72 k-points): from 13 s (bands at 143 k-points) to 37 s (bands at 320 k-points) on 16 vCPUs (Intel Xeon), summing to 81 s.", "BoltzTraP2, band interpolation and Boltzmann transport (8 atoms, 12 bands, 393 irreducible k-points): 6 s on 4 vCPUs (AMD EPYC).", "Together these used 24 vCPU-minutes."]}}